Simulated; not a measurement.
{"formula": "Cd3BeO4", "space_group": "Pmn2_1", "property": "phonon spectrum", "method": {"name": "harmonic phonons by finite displacements in r²SCAN", "program": "The DFT code for the forces and phonopy 4.13 for the interpolation, with our own scripts for the force constants and sums", "known_error": "In our tests of r²SCAN on insulators without moments, the highest optical frequency at Γ, without any longitudinal shift, was typically 1.3% from the measured one (91 crystals) and the entropy at 298 K 1.2% (62), with nine in ten within about 6 and 4%, but one soft polar mode was 30% too low."}, "notes": ["The force constants are from frozen waves at 8 distinct wavevectors, on a superlattice that is at least 10 Å across.", "The LO–TO splitting is from Born charges and ε∞ found by perturbation theory with r²SCAN.", "The optical frequencies at Γ are without the shift of the longitudinal modes.", "The sums over the modes are given whether or not the crystal survives to each temperature, and leave out anharmonicity and thermal expansion.", "An instability between the calculated wavevectors could be missed, as could a weak one to a uniform strain.", "The Debye temperature is that of a Debye spectrum with the same mean frequency, and can lie far from the usual one, which rests on the sound waves.", "The dispersion's lines are in the reciprocal axes of the conventional cell, and run from Γ up to the wave that doubles the primitive cell. A point with * is interpolated, which is least sure for the lowest branches, and can make a real mode imaginary. At ζ = 0 the longitudinal modes have their shift for that direction.", "Wavevectors q are in the reciprocal axes of the conventional cell.", "The remaining notes are on the crystal's structure and ground state.", "The gap of an oxide of Zn, Cd, In or tetravalent Sn in r²SCAN is often half the real one."], "structure": {"cell": {"a": 6.666, "b": 5.839, "c": 5.415}, "sites": [["Cd", "2a", 0, 0.1474, 0], ["Cd", "4b", 0.2449, 0.3259, 0.4961], ["Be", "2a", 0, 0.8228, 0.4931], ["O", "2a", 0, 0.0914, 0.5959], ["O", "2a", 0, 0.818, 0.1909], ["O", "4b", 0.2081, 0.6884, 0.5922]], "relaxed_in": "r²SCAN", "starting_structure": "a calculated one from the Alexandria database"}, "values": {"has_imaginary_modes": false, "highest_frequency_cm-1": 763, "optical_frequencies_at_gamma_cm-1": [51, 62, 74, 80, 88, 93, 105, 107, 124, 127, 128, 131, 135, 149, 156, 287, 293, 305, 309, 355, 356, 359, 369, 372, 372, 395, 426, 429, 443, 448, 459, 480, 487, 498, 505, 512, 517, 597, 601, 607, 640, 647, 657, 693, 711], "highest_longitudinal_frequency_at_gamma_cm-1": 763, "frequencies_at_zone_boundary_cm-1": {"q = (0, 1/2, 0)": [30, 33, 57, 60, 69, 75, 76, 84, 91, 98, 111, 116, 126, 129, 133, 144, 148, 150, 301, 312, 325, 325, 351, 356, 360, 361, 370, 388, 397, 404, 434, 440, 448, 474, 478, 483, 487, 509, 518, 522, 596, 606, 616, 636, 657, 696, 700, 740], "q = (1/2, 0, 1/2)": [37, 37, 68, 68, 69, 69, 79, 79, 95, 95, 109, 109, 127, 127, 138, 138, 158, 158, 316, 316, 341, 341, 353, 353, 358, 358, 378, 378, 387, 387, 439, 439, 458, 458, 486, 486, 496, 496, 524, 524, 598, 598, 641, 641, 645, 645, 741, 741], "q = (0, 0, 1/2)": [37, 37, 38, 38, 61, 61, 69, 69, 92, 92, 112, 112, 126, 126, 135, 135, 158, 158, 305, 305, 338, 338, 359, 359, 366, 366, 368, 368, 389, 389, 434, 434, 463, 463, 482, 482, 506, 506, 515, 515, 604, 604, 625, 625, 647, 647, 749, 749], "q = (0, 1/2, 1/2)": [47, 47, 60, 60, 65, 65, 70, 70, 80, 80, 109, 109, 123, 123, 131, 131, 166, 166, 320, 320, 337, 337, 351, 351, 366, 366, 379, 379, 386, 386, 431, 431, 447, 447, 488, 488, 500, 500, 520, 520, 602, 602, 623, 623, 674, 674, 736, 736], "q = (1/2, 0, 0)": [53, 53, 55, 55, 78, 78, 100, 100, 105, 105, 107, 107, 126, 126, 133, 133, 150, 150, 304, 304, 326, 326, 344, 344, 366, 366, 399, 399, 409, 409, 434, 434, 452, 452, 482, 482, 501, 501, 516, 516, 597, 597, 639, 639, 684, 684, 703, 703], "q = (1/2, 1/2, 1/2)": [59, 59, 62, 62, 74, 74, 81, 81, 83, 83, 114, 114, 123, 123, 130, 130, 170, 170, 319, 319, 347, 347, 350, 350, 364, 364, 377, 377, 385, 385, 431, 431, 468, 468, 477, 477, 491, 491, 512, 512, 602, 602, 644, 644, 670, 670, 728, 728], "q = (1/2, 1/2, 0)": [62, 62, 66, 66, 74, 74, 82, 82, 100, 100, 108, 108, 134, 134, 143, 143, 148, 148, 313, 313, 326, 326, 344, 344, 358, 358, 386, 386, 415, 415, 424, 424, 464, 464, 476, 476, 502, 502, 518, 518, 598, 598, 624, 624, 692, 692, 709, 709]}, "dispersion_cm-1": {"(ζ, 0, 0)": {"ζ = 0": [0, 0, 0, 51, 62, 73, 80, 88, 93, 105, 107, 124, 127, 128, 131, 135, 149, 156, 293, 305, 309, 354, 355, 356, 359, 369, 372, 380, 395, 426, 429, 443, 448, 459, 480, 487, 499, 505, 512, 517, 597, 601, 640, 647, 657, 693, 694, 711], "ζ = 1/4*": [26, 29, 60, 63, 65, 79, 83, 89, 99, 100, 112, 118, 126, 127, 130, 137, 148, 153, 296, 304, 317, 341, 344, 353, 367, 368, 379, 393, 401, 419, 432, 439, 450, 456, 481, 483, 499, 504, 513, 517, 597, 599, 639, 644, 668, 690, 699, 708], "ζ = 1/2": [53, 53, 55, 55, 78, 78, 100, 100, 105, 105, 107, 107, 126, 126, 133, 133, 150, 150, 304, 304, 326, 326, 344, 344, 366, 366, 399, 399, 409, 409, 434, 434, 452, 452, 482, 482, 501, 501, 516, 516, 597, 597, 639, 639, 684, 684, 703, 703]}, "(0, ζ, 0)": {"ζ = 0": [0, 0, 0, 51, 62, 73, 80, 88, 93, 105, 107, 124, 127, 128, 131, 135, 149, 156, 287, 293, 309, 355, 356, 359, 361, 369, 372, 389, 395, 426, 429, 443, 450, 459, 480, 491, 498, 505, 512, 519, 597, 602, 607, 640, 647, 693, 709, 737], "ζ = 1/4*": [24, 31, 52, 64, 66, 76, 77, 85, 89, 102, 102, 119, 120, 124, 130, 141, 149, 158, 294, 299, 317, 341, 356, 356, 358, 372, 374, 384, 392, 415, 430, 443, 446, 471, 479, 487, 488, 511, 513, 520, 597, 604, 611, 643, 649, 694, 705, 739], "ζ = 1/2": [30, 33, 57, 60, 69, 75, 76, 84, 91, 98, 111, 116, 126, 129, 133, 144, 148, 150, 301, 312, 325, 325, 351, 356, 360, 361, 370, 388, 397, 404, 434, 440, 448, 474, 478, 483, 487, 509, 518, 522, 596, 606, 616, 636, 657, 696, 700, 740]}, "(0, 0, ζ)": {"ζ = 0": [0, 0, 0, 51, 62, 73, 80, 88, 93, 105, 107, 124, 127, 128, 131, 135, 152, 156, 287, 305, 309, 355, 356, 359, 367, 372, 372, 381, 395, 426, 429, 443, 448, 459, 480, 487, 498, 505, 516, 517, 599, 601, 607, 640, 647, 657, 711, 763], "ζ = 1/4*": [31, 33, 39, 56, 66, 67, 75, 81, 92, 95, 97, 113, 127, 127, 132, 134, 147, 168, 294, 309, 316, 353, 356, 364, 367, 368, 369, 376, 382, 414, 427, 444, 455, 460, 481, 486, 504, 505, 514, 516, 602, 603, 612, 640, 642, 654, 726, 760], "ζ = 1/2": [37, 37, 38, 38, 61, 61, 69, 69, 92, 92, 112, 112, 126, 126, 135, 135, 158, 158, 305, 305, 338, 338, 359, 359, 366, 366, 368, 368, 389, 389, 434, 434, 463, 463, 482, 482, 506, 506, 515, 515, 604, 604, 625, 625, 647, 647, 749, 749]}}, "density_of_states": {"bin_width_cm-1": 40, "percent_of_modes": [1, 13, 10, 11, 1, 0, 0, 4, 9, 10, 5, 6, 11, 0, 2, 6, 4, 2, 3, 0]}, "mean_frequency_cm-1": 335, "mean_frequency_by_element_cm-1": {"Cd": 122, "Be": 601, "O": 427}, "debye_temperature_of_the_mean_frequency_K": 642, "widest_gap_cm-1": 117, "branch_groups": [{"branches": 18, "range_cm-1": [0, 170], "kinetic_energy_percent": {"Cd": 91}}, {"branches": 22, "range_cm-1": [287, 524], "kinetic_energy_percent": {"O": 88}}, {"branches": 8, "range_cm-1": [595, 763], "kinetic_energy_percent": {"Be": 59, "O": 41}}], "zero_point_energy_meV_per_atom": 62.2, "vibrational_free_energy_meV_per_atom": {"50 K": 62, "100 K": 59, "200 K": 46, "298 K": 25, "600 K": -74, "1000 K": -261}, "vibrational_entropy_J_per_K_mol_atoms": {"50 K": 3.2, "100 K": 8.1, "200 K": 16.5, "298 K": 23.5, "600 K": 38.6, "1000 K": 50.8}, "isochoric_heat_capacity_J_per_K_mol_atoms": {"50 K": 5.2, "100 K": 9.2, "200 K": 15.6, "298 K": 19.4, "600 K": 23.2, "1000 K": 24.3}, "isochoric_specific_heat_at_298_K_J_per_g_K": 0.378, "mean_on_site_force_constant_N_per_m": {"Cd": 151, "Be": 203, "O": 188}, "rms_displacement_along_one_axis_at_298_K_Å": {"Cd": 0.105, "Be": 0.089, "O": 0.099}, "rms_displacement_along_one_axis_at_0_K_Å": {"Cd": 0.041, "Be": 0.061, "O": 0.056}, "rms_displacement_by_axis_at_298_K_Å": {"Cd": {"a": 0.104, "b": 0.101, "c": 0.11}, "Be": {"a": 0.09, "b": 0.088, "c": 0.09}, "O": {"a": 0.097, "b": 0.097, "c": 0.103}}}, "ground_state": {"method": "r²SCAN", "program": "dft", "energy_above_hull_meV_per_atom": 107, "magnetic_order": "none"}, "notes_on_the_results": {"notes": ["The zone's boundary is listed only where a wave doubles the cell. The softest mode there has 89% of its kinetic energy on Cd and 11% on O. Cd moves furthest."]}, "run_times": {"this_property": ["r²SCAN single point (16 atoms, 256 k-points): 64 s on 4 vCPUs (AMD EPYC).", "r²SCAN single point, 118 runs: from 17 s (16 atoms, 256 k-points) to 94 s (32 atoms, 128 k-points) on 16 vCPUs, summing to 98 min.", "r²SCAN DFPT permittivity and Born charges with their ground state (16 atoms, 120 k-points, 448-point k-mesh for the density and further k-points of its own for the field's response): 2.9 min on 16 vCPUs (AMD EPYC).", "phonopy, phonon spectrum and thermal properties from given force constants (16 atoms): 3 s on 4 vCPUs (AMD EPYC).", "phonopy, phonon density of states from given force constants (16 atoms): 2 s on 4 vCPUs (AMD EPYC).", "phonopy, phonon dispersion from given force constants (16 atoms): 1 s on 4 vCPUs (AMD EPYC).", "Together these used 27 vCPU-hours."]}}